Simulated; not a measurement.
{"formula": "BaCo(SeO3)2", "space_group": "Pnma", "property": "band gap and magnetic moments under pressure", "method": {"name": "r²SCAN+U (U = 2.3 eV on Co), from cells of slightly less and more volume with the shape and atoms relaxed, at 0 K", "program": "dft", "known_error": "In our tests of r²SCAN on nine mostly stiff crystals without moments, the gap's dE/d ln V was on average 1.0 eV from the measured one and its dE/dP 7 meV per GPa, though a soft crystal's error per GPa can be many times that, and those tests say nothing of a magnet's slopes."}, "notes": ["The remaining notes are on the crystal's structure and ground state.", "In our tests on oxides, the gap in r²SCAN with a U missed measured ones by 0.5 eV on average, and was about as often too wide as too narrow.", "r²SCAN+U can choose the wrong magnetic order, or give one to a crystal that really has none."], "caution": "Some of these results are doubtful; see the notes after them.", "values": {"gap_slope_with_pressure_meV_per_GPa": null, "gap_slope_with_log_volume_eV": null, "least_direct_gap_slope_with_log_volume_eV": 1.98, "log_moment_slope_with_log_volume": -0.01, "hydrostatic_bulk_modulus_GPa": 50.2}, "structure": {"cell": {"a": 15.088, "b": 5.497, "c": 7.28}, "sites": [["Ba", "4c", 0.1178, 0.25, 0.0759], ["Co", "4c", 0.3754, 0.25, 0.2066], ["Se", "4c", 0.0149, 0.25, 0.6285], ["Se", "4c", 0.2314, 0.25, 0.5323], ["O", "4c", 0.3429, 0.25, 0.4862], ["O", "4c", 0.4065, 0.25, 0.9281], ["O", "8d", 0.0242, 0.0117, 0.7791], ["O", "8d", 0.2262, 0.0094, 0.6789]], "relaxed_in": "r²SCAN+U (U = 2.3 eV on Co)", "starting_structure": "a calculated one from the Materials Project"}, "ground_state": {"method": "r²SCAN+U", "program": "dft", "energy_above_hull_meV_per_atom": 0, "band_gap_eV": 3.52, "magnetic_order": "antiferromagnetic"}, "notes_on_the_results": {"notes": ["With 2% less and more volume (steps of 0.02 in ln V), and the shape and atoms relaxed, in the same magnetic order, the pressure changes by +1.04 and −0.96 GPa, which is a bulk modulus of 50.2 GPa. Each 1% of volume changes a by 0.25%, b by 0.06% and c by 0.69%.", "The r²SCAN+U gap changes by −41 meV when squeezed and by +27 meV when stretched. Those make no single slope, as the top of the valence bands moves to another k-point when stretched. The squeezed side alone gives a dE/d ln V of 2.04 eV and the stretched side 1.34, and neither counts as a result.", "The least direct gap changes by −41 meV when squeezed and by +38 meV when stretched, so its dE/d ln V is 1.98 eV and its dE/dP is −39.4 meV per GPa.", "The integral of the spin density's size, which is 0.30 μB per atom, changes by +0.02% when squeezed and by −0.02% when stretched, so d ln m/d ln V is −0.01."]}, "run_times": {"this_property": ["r²SCAN+U relaxation in a fixed cell, 6 runs (40 atoms, 64 k-points, spin-polarised): from 3.0 min (3 steps) to 5.8 min (6 steps) on 16 vCPUs (AMD EPYC), summing to 28 min.", "r²SCAN+U single point with band energies, 3 runs (40 atoms, 64 k-points, bands at 29 k-points, spin-polarised): 1.7 to 1.8 min each on 16 vCPUs (AMD EPYC), summing to 5.2 min.", "Together these used 8.8 vCPU-hours."]}}